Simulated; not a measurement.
{"formula": "AlAsO4", "space_group": "P3_121", "property": "point defect", "of": {"defect": "F on O's site", "site": ["O", "6c", 0.1087, 0.7019, 0.2809]}, "method": {"name": "HSE06 supercell at one k-point, with the atoms held where r²SCAN left them after a search in PBEsol, and corrected for its size", "program": "VASP 6.6.1, with our DFT code for the band gap and the permittivities, and pydefect 0.10.1 for the correction", "known_error": "Twenty donors' levels were 0.13 eV from measured ones on average, but the eight deeper than 0.1 eV were 0.3 off and the worst 1.2."}, "notes": ["Only the nearest neighbours are listed, so longer bonds may be left out.", "The remaining notes are on the crystal's structure and ground state.", "The gap in r²SCAN is typically 20 to 30% too narrow, by our tests."], "caution": "Some of these results are doubtful; see the notes after them.", "structure": {"cell": {"a": 5.035, "c": 11.265}, "sites": [["Al", "3a", 0.4576, 0, "1/3"], ["As", "3b", 0.4557, 0, "5/6"], ["O", "6c", 0.1087, 0.7019, 0.2809], ["O", "6c", 0.1178, 0.7138, 0.7866]], "relaxed_in": "r²SCAN", "starting_structure": "a measured one from the Crystallography Open Database"}, "values": {"host_band_gap_eV": 6.28, "stable_charges": [1, 0, -1], "transition_levels": [{"charges": "+1/0", "above_valence_band_eV": 3.57, "below_conduction_band_eV": 2.72}, {"charges": "0/-1", "above_valence_band_eV": 3.76, "below_conduction_band_eV": 2.52}]}, "ground_state": {"method": "r²SCAN", "program": "our DFT code", "energy_above_hull_meV_per_atom": 0, "magnetic_order": "none"}, "notes_on_the_results": {"notes": ["Charges from +1 to −1 were calculated, in a supercell of 72 atoms whose images lie 10.1 Å apart. There, at one k-point, VASP relaxed eleven defect structures with PBEsol, and then, with r²SCAN, the best at each charge that the defect held. A relaxation stops, often at its first step in the second functional, once it is predicted to gain under 4 meV more in the first or 8 meV in the second, and that gain is counted. One that runs out of steps may have up to 50 meV left. The size correction (after Kumagai and Oba) uses a static permittivity of 4.9 to 5.0 by axis. Of two sites it is on the one that is lowest at a charge of +1, by 0.05 eV in PBEsol. Its other charges were started only there, and on another site its levels may differ.", "VASP then ran HSE06 on three of the defect's structures and on the perfect cell, with the atoms held. Those are the states that were stable in r²SCAN or might become so, and the hybrid hasn't tested any other charge. The valence-band top is the perfect cell's highest level, moved by r²SCAN's step from its k-point to the true top, and the gap of 6.3 eV is HSE06's by our DFT code.", "As the Fermi level rises through the gap, the defect's charge goes from +1 to 0, then −1. (+1/0) lies 3.57 eV above the valence-band top and 2.72 eV below the conduction-band bottom. (0/−1) lies 3.76 eV above the valence-band top and 2.52 eV below the conduction-band bottom.", "Counting from the valence-band top, the study from r²SCAN's energies, in the same gap, has (+1/0) at 3.44 eV; (0/−1) at 3.78 eV.", "At a charge of +1, it has 1 Al at 1.84 Å and 1 As at 1.87 Å, where O had 1 As at 1.68 Å and 1 Al at 1.75 Å. At a charge of 0, with one unpaired electron and 74% of the atoms' spin on one As and two O, it has 1 Al at 1.70 Å, where O had 1 As at 1.68 Å and 1 Al at 1.75 Å, and lies 0.6 Å off the site. At a charge of −1, it has 1 Al at 1.69 Å, where O had 1 As at 1.68 Å and 1 Al at 1.75 Å, and lies 1.2 Å off the site.", "The charge 0 is stable by only 0.09 eV, which is within this method's error, so it may not be stable at all. HSE06 often makes so wide a gap too narrow, by a few tenths of an eV or, in the widest, by over 2 eV, so levels may lie further from one edge or both than is given, and one just inside the true gap may be missed."]}, "run_times": {"this_property": ["Our DFT code, r²SCAN single point (18 atoms, 50 k-points): 6 s on 4 vCPUs (Intel Xeon).", "Our DFT code, HSE06 single point with band energies (18 atoms, 36 k-points, bands at 1 k-point): 31 s on 16 vCPUs (Intel Xeon).", "Our DFT code, r²SCAN single point with band energies (18 atoms, 72 k-points, bands at 4 k-points): 9 s on 4 vCPUs (Intel Xeon).", "Our DFT code, r²SCAN DFPT Γ-point phonons, permittivity and Born charges with their ground state (18 atoms, 50 k-points, 72-point k-mesh for the field's response in a reduced basis): 7.9 min on 16 vCPUs (Intel Xeon).", "pydefect, finite-size charge corrections, 12 runs: 2 to 4 s each on 4 vCPUs, summing to 28 s.", "Its runs, timed or not, include those on the perfect crystal, and the semilocal search for the defect's structures."]}}